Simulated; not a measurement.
{"formula": "C20H14F4O4", "space_group": "P-1", "property": "refractive index and optical absorption", "method": {"name": "r²SCAN+rVV10 by independent particles, moved to HSE06's gap, without excitons, local fields, phonons or spin–orbit coupling", "program": "dft", "known_error": "In our tests on three crystals of molecules or rare-gas atoms the refractive index was 6 to 9% too high, partly because their relaxed cells are denser than the measured ones."}, "notes": ["Local fields, which are strong in a molecule or a molecular ion, would lower the index most along its bonds, and can halve the birefringence, though they hardly changed a carbonate's.", "The onsets rest on HSE06's gap, which is too narrow in such crystals, and leave out excitons, which lower a real edge and so take back much of that error, or reverse it. In our two tests, that gap lay 0.3 and 0.4 eV above the measured edge of absorption.", "Coordinates of k are in the reciprocal axes of the conventional cell.", "The remaining notes are on the crystal's structure and ground state.", "In a crystal of molecules, the gap in r²SCAN+rVV10 was typically 35 to 45% narrower than by G₀W₀ in our tests."], "structure": {"cell": {"a": 3.893, "b": 10.479, "c": 10.239, "alpha": 79.1, "beta": 84.4, "gamma": 93.12}, "sites": [["C", "2i", 0.0023, 0.3324, 0.0957], ["C", "2i", 0.0161, 0.8824, 0.2803], ["C", "2i", 0.0475, 0.7552, 0.261], ["C", "2i", 0.0768, 0.4395, 0.9989], ["C", "2i", 0.1028, 0.3457, 0.6402], ["C", "2i", 0.1624, 0.0944, 0.6028], ["C", "2i", 0.1627, 0.2111, 0.0831], ["C", "2i", 0.1902, 0.9903, 0.1736], ["C", "2i", 0.3043, 0.2005, 0.5074], ["C", "2i", 0.2812, 0.3282, 0.5221], ["H", "2i", 0.1885, 0.7356, 0.1714], ["H", "2i", 0.1939, -0.0035, 0.587], ["H", "2i", 0.1809, 0.6689, 0.817], ["H", "2i", 0.1736, 0.9675, 0.0747], ["H", "2i", 0.2607, 0.4336, 0.9136], ["H", "2i", 0.3974, 0.4086, 0.4458], ["H", "2i", 0.465, 1.0044, 0.1851], ["O", "2i", 0.0348, 0.1108, 0.1814], ["O", "2i", 0.3839, 0.1995, 0.9945], ["F", "2i", 0.0768, 0.4691, 0.6603], ["F", "2i", 0.476, 0.1794, 0.3931]], "relaxed_in": "r²SCAN+rVV10", "starting_structure": "a measured one from the Crystallography Open Database"}, "values": {"refractive_index_at_long_wavelengths": 1.76, "electronic_permittivity": 3.1, "refractive_index_at_589_nm": 1.83, "refractive_index_at_589_nm_by_polarisation": {"at 31° from a": 1.49, "at 39° from c": 1.82, "at 26° from b": 2.11}, "birefringence_at_long_wavelengths": 0.505, "birefringence_at_589_nm": 0.616, "abbe_number": 14, "onset_of_direct_absorption_at_1_per_μm_eV": 3.54, "onset_above_band_gap_eV": 0.12, "onset_of_direct_absorption_at_10_per_μm_eV": 3.62, "direct_absorption_at_589_nm_per_μm": 0, "efficiency_of_an_ideal_solar_cell_0.5_μm_thick_by_direct_absorption_percent": 1.2}, "ground_state": {"method": "r²SCAN+rVV10", "program": "dft", "energy_above_hull_meV_per_atom": 294, "magnetic_order": "none"}, "notes_on_the_results": {"notes": ["Every transition is moved up by 0.85 eV, which makes the least direct gap 3.42 eV, as in HSE06. That is also its band gap.", "The transition across r²SCAN+rVV10's least direct gap, at the zone-boundary point k = (0, 0.5, 0.5), is forbidden or nearly so: its Kane energy 2|p|²/m is under 0.01 eV. The first transition at that point whose mean Kane energy is 1 eV or more lies 0.68 eV higher.", "Some polarisation reaches 1 per μm at 3.49 eV, and at 3.86 eV all of them do, a spread of 0.38 eV. The first polarisation lies at 31° from b and the last at 19° from a, 85° apart. In between, the strongest absorption falls back to 1.8 per μm, at 3.75 eV.", "Up to 10 eV, the mean ε₂, smoothed by 0.1 eV, has 5 peaks, of which the lowest in energy and the most prominent are 4.8 at 4.0 eV, 5.3 at 6.1 eV, 0.85 at 7.6 eV and 0.82 at 8.3 eV.", "The remaining notes are on the crystal's structure and ground state.", "Its volume ends 8% smaller than in the measured structure from which it began. The calculation leaves out thermal and zero-point expansion."]}, "run_times": {"this_property": ["HSE06 single point with band energies (42 atoms, 24 k-points, bands at 6 k-points): 36 s on 16 vCPUs (AMD EPYC).", "r²SCAN+rVV10 single point with independent-particle optics (42 atoms, 56 k-points, 173 bands, k·p interpolation between the k-points): 42 s on 16 vCPUs (AMD EPYC).", "r²SCAN+rVV10 single point with independent-particle optics (42 atoms, 56 k-points, 1 k-point for the optics, 59 empty bands): 25 s on 16 vCPUs (AMD EPYC).", "Together these used 27 vCPU-minutes."]}}